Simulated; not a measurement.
{"formula": "LaAuSn", "space_group": "P6_3mc", "property": "electron–phonon coupling and superconductivity", "method": {"name": "An attempt at harmonic phonons and their coupling to the electrons by linear response in r²SCAN, without spin–orbit coupling, and then at the isotropic Eliashberg equations, with an assumed μ* of 0.13, the conventional value (arXiv:cond-mat/9604124), which we take at the phonons' root mean square energy", "program": "dft"}, "notes": ["The DFT code relaxed the crystal again in r²SCAN, where its volume is the same. Linear response gave its harmonic phonons and their coupling to the electrons, on a mesh that stands for a supercell 14 Å wide. The electrons' smearing of 0.4 eV, with which the phonons were calculated, can hide a weak charge-density wave. For the sums over the Fermi surface, the phonons and their coupling were interpolated onto a much denser mesh.", "Spin–orbit coupling is left out, which may matter with Au."], "caution": "Some of these results are doubtful; see the notes after them.", "values": {"electron_phonon_coupling_lambda": null, "superconducting_temperature_K": null}, "structure": {"cell": {"a": 4.759, "c": 8.074}, "sites": [["La", "2a", 0, 0, 0], ["Au", "2b", "1/3", "2/3", 0.2037], ["Sn", "2b", "1/3", "2/3", 0.7754]], "relaxed_in": "r²SCAN", "starting_structure": "a calculated one from the Materials Project"}, "ground_state": {"method": "r²SCAN", "program": "dft", "energy_above_hull_meV_per_atom": 0, "magnetic_order": "none"}, "notes_on_the_results": {"notes": ["No value is given. It is a semimetal or a poor metal, with a plasma energy of 0.8 eV in r²SCAN, whose few carriers depend too much on the functional and the mesh.", "The run's numbers follow all the same. They may be far off.", "Coupling: λ = 0.57, with 0.18 states per eV per atom at r²SCAN's Fermi level. The phonons that couple have a logarithmic mean of 9.6 meV and a root mean square of 10.8 meV, so λ⟨ω²⟩ = 66 meV². That product goes inversely as the mass of the atoms that move, so it weighs light atoms most, and compares the strength of scattering only between crystals of like masses. The highest phonon is 20.8 meV.", "Phonons under 10.9 meV give half of λ. By wavevector, the 7% of the zone that couples most strongly gives half. The three lowest of the 18 branches give 10%. By the atoms that move, La gives 0.25, Au gives 0.19 and Sn gives 0.12.", "Transition: the isotropic Eliashberg equations give 1.3 K with an assumed repulsion of μ* = 0.13 at the phonons' root mean square energy, 2.0 K with 0.10 and 0.78 K with 0.16. McMillan's formula gives 1.5 K, and Allen and Dynes's 1.5 K.", "The anisotropic equations, which let the gap vary over the Fermi surface as it can in a clean crystal, and follow the density of states away from the Fermi level, give 2.1 K. At a quarter of that temperature, the middle 90% of the states at the Fermi level have gaps of 0.15 to 0.33 meV, a spread of 59% of their mean.", "The coupling makes the electrons 1 + λ = 1.57 times as heavy, and with that their heat capacity over the temperature is γ = 1.94 mJ/(mol K²) per formula unit. The bands alone give a plasma energy of E = 0.8 eV and a Fermi speed of v = 0.19 × 10⁶ m/s, in the mean over directions. Without defects, the London penetration depth is then ħc√(1 + λ)/E = 314 nm. Mitrović's fit gives a superconducting gap of Δ = 0.201 meV for the isotropic transition, and so a coherence length of ħv/(πΔ(1 + λ)) = 126 nm.", "With an eighth of the points on the mesh for the Fermi surface, λ comes out 10% higher, and the transition 0.3 K higher. That is usually mostly the coarser mesh's own error, and no error bar. The density of states on the mesh for the Fermi surface is 40% above the converged one, so λ is probably about as much too high. The figure that is given for the states at the Fermi level is the converged one, and not the mesh's. The phonons' own mesh wasn't refined. At q = (0.5, 0, 0) and q = (0.5, 0, 0.5) in the reciprocal axes of the cell that is given, where a distortion would double the primitive cell, the phonons are merely interpolated, so an instability there could be missed.", "The remaining notes are on the crystal's structure and ground state.", "The ground state's bands, in r²SCAN, touch or overlap only slightly, and that functional can close a real gap.", "Spin–orbit coupling takes the ground state's density of states at the Fermi level from 0.11 to 0.08 per eV per atom."], "on_the_method": {"known_error": "In our tests on 39 superconductors it gave 0.3 to 5.5 times the measured transition temperature, and typically 1.3 times, on 20 its λ was typically 1.5 times the value inferred from experiment, and a few metals that hardly superconduct, or don't, got transitions of up to 12 K. Those runs had passed the checks that this one failed."}}, "run_times": {"this_property": ["r²SCAN single point, 2 runs (6 atoms): 9 s (75 k-points) and 24 s (726 k-points) on 4 vCPUs (AMD EPYC).", "r²SCAN relaxation (6 atoms, 320 k-points, 2 steps): 17 s on 4 vCPUs (AMD EPYC).", "r²SCAN DFPT electron–phonon coupling with its ground state, Boltzmann resistivity and Eliashberg equations (6 atoms, 144 k-points, 18-point q-mesh, 3,888-point fine k- and q-mesh): 54 min on 16 vCPUs (AMD EPYC).", "Together these used 14 vCPU-hours."]}}